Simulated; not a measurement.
{"formula": "Ti2Mn2CoRhGe2", "space_group": "P-4m2", "property": "band gap under pressure", "method": {"name": "r²SCAN, from cells of slightly less and more volume with the shape and atoms relaxed, at 0 K", "program": "dft", "known_error": "In our tests of r²SCAN on nine mostly stiff crystals without moments, the gap's dE/d ln V was on average 1.0 eV from the measured one and its dE/dP 7 meV per GPa, though a soft crystal's error per GPa can be many times that."}, "notes": ["The remaining notes are on the crystal's structure and ground state.", "r²SCAN puts the magnetic metals Cr, Fe and Co too low in energy beside many of their compounds, so one that has been made can seem unstable, most of all where that element is among its competing phases.", "In an intermetallic compound, boride, carbide or silicide of a transition metal, the gap in r²SCAN can be too wide as well as too narrow."], "caution": "Some of these results are doubtful; see the notes after them.", "values": {"gap_slope_with_pressure_meV_per_GPa": 1.3, "gap_slope_with_log_volume_eV": -0.29, "least_direct_gap_slope_with_log_volume_eV": -0.24, "hydrostatic_bulk_modulus_GPa": 222}, "structure": {"cell": {"a": 4.14, "c": 5.868}, "sites": [["Ti", "2g", 0, 0.5, 0.2448], ["Mn", "1a", 0, 0, 0], ["Mn", "1c", 0.5, 0.5, 0.5], ["Co", "1b", 0.5, 0.5, 0], ["Rh", "1d", 0, 0, 0.5], ["Ge", "2g", 0, 0.5, 0.7581]], "relaxed_in": "r²SCAN", "starting_structure": "a calculated one from the Open Quantum Materials Database"}, "ground_state": {"method": "r²SCAN", "program": "dft", "energy_above_hull_meV_per_atom": 170, "band_gap_eV": 0.09, "magnetic_order": "none"}, "notes_on_the_results": {"notes": ["With 1% less and more volume (steps of 0.01 in ln V), and the shape and atoms relaxed, the pressure changes by +2.26 and −2.17 GPa, which is a bulk modulus of 222 GPa. Each 1% of volume changes a by 0.33% and c by 0.33%.", "The r²SCAN gap changes by +3 meV when squeezed and by −3 meV when stretched, so dE/d ln V is −0.29 eV and dE/dP is 1.3 meV per GPa.", "The least direct gap changes by +2 meV when squeezed and by −2 meV when stretched, so its dE/d ln V is −0.24 eV and its dE/dP is 1.1 meV per GPa.", "A slope of under 1 eV in the volume is within the method's error, so even its sign is unsure."]}, "run_times": {"this_property": ["r²SCAN relaxation in a fixed cell, 5 runs (8 atoms, 864 k-points): from 10 s (1 step) to 14 s (3 steps) on 16 vCPUs (AMD EPYC), summing to 60 s.", "r²SCAN single point with band energies, 2 runs (8 atoms, 490 k-points, bands at 207 k-points): 34 s each on 4 vCPUs (AMD EPYC).", "Together these used 21 vCPU-minutes."]}}